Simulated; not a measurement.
{"formula": "LaNiSb2", "space_group": "P4/nmm", "property": "surface energy and work function", "of": {"face": "(1 0 1)", "termination": "Sb, with NiSb at 0.50 Å beneath it as cut"}, "method": {"name": "r²SCAN on a slab", "program": "dft", "known_error": "In our r²SCAN tests, work functions were 0.2 eV too low on average and up to 0.7 (37 faces of 16 crystals), and five elements' mean surface energies within 21% of measurement; compounds' are untested."}, "notes": ["The slab has no spin, so any moment that Ni would take up at the face is left out.", "The surface stress is rough: in our test on one face of a metal, it went from 0.8 to 1.9 N/m with the mesh and the thickness.", "The cut breaks 12.3 La–Sb (3.35 to 3.41 Å), 4.1 La–Ni (3.30 Å), 4.1 Ni–Sb (2.54 Å) and 4.1 Sb–Sb (3.13 Å) bonds per nm², for the two new faces together.", "The slab is bare and stoichiometric. A learned potential (PET-OMat) chose its cut and starting positions, from which r²SCAN relaxed it. A reconstruction may have been missed, and no other thickness was tried.", "The values leave out spin–orbit coupling."], "values": {"surface_energy_J_per_m2": 0.73, "work_function_eV": 4.35, "tensile_surface_stress_averaged_over_directions_N_per_m": 1.3, "outer_atoms_move_out_from_slab_middle_A": {"Sb": 0.16}}, "structure": {"origin_choice": 2, "cell": {"a": 4.421, "c": 10.089}, "sites": [["La", "2c", 0.25, 0.25, 0.2426], ["Ni", "2a", 0.75, 0.25, 0], ["Sb", "2b", 0.75, 0.25, 0.5], ["Sb", "2c", 0.25, 0.25, 0.8765]], "relaxed_in": "r²SCAN", "starting_structure": "a calculated one from the Materials Project", "slab": {"atoms": 24, "thickness_A": 12.1, "surface_cell": {"a": 4.42, "b": 11.01, "gamma": 90.0}}}, "ground_state": {"method": "r²SCAN", "program": "dft", "energy_above_hull_meV_per_atom": 43, "magnetic_order": "none"}, "run_times": {"this_property": ["The learned potential PET-OMat, first guess at the structure, which DFT may not use (8 atoms): 10 s on 4 vCPUs (AMD EPYC).", "The learned potential PET-OMat, screening and relaxations of candidate slabs, 3 runs (at most 112 atoms): from 26 s (1 face) to 4.8 min (12 faces) on 16 vCPUs, summing to 6.3 min.", "r²SCAN relaxation in a fixed cell, 4 runs (cell with vacuum): from 21 s (16 atoms, 81 k-points, 5 steps) to 85 s (32 atoms, 45 k-points, 6 steps) on 16 vCPUs (AMD EPYC), summing to 3.5 min.", "r²SCAN single point, 5 runs: from 17 s (16 atoms, 169 k-points, cell with vacuum) to 55 s (32 atoms, 91 k-points, cell with vacuum) on 16 vCPUs (AMD EPYC), summing to 2.9 min.", "r²SCAN single point, 3 runs (8 atoms): from 23 s (1,183 k-points) to 55 s (1,105 k-points) on 4 vCPUs (AMD EPYC), summing to 2.2 min.", "Together these used 3.6 vCPU-hours.", "These runs were for 4 cuts of its faces together."]}}